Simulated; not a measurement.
{"formula": "Hf5Fe4Ag", "space_group": "P4/mmm", "property": "magnetic ordering temperature, exchange couplings and magnons", "method": {"name": "r²SCAN linear response, with a classical Monte Carlo", "program": "The DFT code and UppASD 6.0.2"}, "notes": ["The spins are turned slightly, with all the electrons free to relax, and the energy is mapped on E = −Σ J e·e over pairs of unit vectors, so a positive J favours parallel spins.", "The model leaves out anisotropy, which can hold a collinear order against a small gain.", "The Curie–Weiss temperature is much rougher than an ordering temperature, and can have the wrong sign where couplings compete.", "A coupling's neighbours are the number of such pairs that an atom of its first site has, on average.", "An element's sites are numbered as they come in the structure.", "The values leave out spin–orbit coupling.", "The remaining notes are on the crystal's structure and ground state.", "r²SCAN puts the magnetic metals Cr, Fe and Co too low in energy beside many of their compounds, so one that has been made can seem unstable, most of all where that element is among its competing phases.", "r²SCAN can give a metal moments that are too large, or that the real one lacks, and can choose the wrong order."], "caution": "Some of these results are doubtful; see the notes after them.", "values": {"neel_temperature_K": null, "mean_field_temperature_K": null, "curie_weiss_temperature_K": 429, "model_keeps_the_order": false, "magnon_bandwidth_meV": null, "mean_spins_by_hirshfeld_partitioning_μB": {"Fe1": 1.03, "Fe2": 1.27}, "chief_couplings": [{"pair": "Fe1–Fe1", "distance_Å": 3.12, "neighbours": 1, "spins": "opposed", "J_meV": 9.3}, {"pair": "Fe1–Fe1", "distance_Å": 3.15, "neighbours": 4, "spins": "parallel", "J_meV": 15.5}, {"pair": "Fe1–Fe1", "distance_Å": 6.31, "neighbours": 4, "spins": "parallel", "J_meV": 9.1}, {"pair": "Fe2–Fe2", "distance_Å": 3.15, "neighbours": 4, "spins": "parallel", "J_meV": 25.7}, {"pair": "Fe2–Fe2", "distance_Å": 6.31, "neighbours": 4, "spins": "parallel", "J_meV": 8.6}, {"pair": "Fe2–Fe2", "distance_Å": 7.01, "neighbours": 1, "spins": "opposed", "J_meV": -7.1}, {"pair": "Fe1–Fe2", "distance_Å": 3.16, "neighbours": 1, "spins": "opposed", "J_meV": 17.5}, {"pair": "Fe1–Fe2", "distance_Å": 5.47, "neighbours": 4, "spins": "opposed", "J_meV": -3.1}, {"pair": "Fe1–Fe2", "distance_Å": 6.28, "neighbours": 1, "spins": "parallel", "J_meV": 4.6}]}, "structure": {"cell": {"a": 3.154, "c": 16.455}, "sites": [["Hf", "1a", 0, 0, 0], ["Hf", "2g", 0, 0, 0.1885], ["Hf", "2g", 0, 0, 0.3774], ["Fe", "2h", 0.5, 0.5, 0.0948], ["Fe", "2h", 0.5, 0.5, 0.2871], ["Ag", "1d", 0.5, 0.5, 0.5]], "relaxed_in": "r²SCAN", "starting_structure": "a calculated one from the Alexandria database"}, "ground_state": {"method": "r²SCAN", "program": "dft", "energy_above_hull_meV_per_atom": 83, "magnetic_order": "antiferromagnetic", "kind_of_order_is_decided_in_this_method": false}, "notes_on_the_results": {"notes": ["In this calculation it is a metal. The moment on Hf3 (0.31 μB) counts as induced, and not as a spin. Induced moments are by Hirshfeld's partitioning. The spins of Fe1 and Fe2 are given the atoms' own moments, by Hirshfeld's partitioning, since the DFT code's figure for the moment that turns with each is much smaller, or of the other sign. The magnons depend on that choice, and are rough.", "All of one atom's couplings add up to: Fe1 +104, Fe2 +153 meV. In such a sum each counts as positive where it favours this order. The model fades them out between 12 and 24 Å, and each sum is of the faded ones, though the chief couplings are given whole. In the model, parallel spins lie 12 meV per spin above this order, with the structure held.", "Cooled in UppASD, the model ends in a spiral or canted state, 0.68 meV per spin below this order. That gain is 1.1% of the cooled state's energy. In that state the Fe1–Fe2 pairs at 3.16 Å that are opposed in this order have a mean cosine of −0.13, and the Fe1–Fe2 pairs at 5.47 Å that are opposed in this order have a mean cosine of −0.13.", "In a classical Monte Carlo (UppASD) the cooled state orders at 417 K, against 603 K in mean field. Since that state isn't the collinear order that was calculated, neither of its temperatures is given as a value. Couplings from small turns may not hold so far from the calculated order, so they suggest only that turning some spins would lower it. Pairs with the small moments of Fe1 carry 61% of the couplings. Such moments change their size as they turn, which the model leaves out, so the temperatures are rough.", "The response is on a k-mesh of 726 points, with a smearing of 0.1 eV.", "A metal's distant couplings converge slowly. In our test on 142 metals of up to 16 atoms, by the force theorem, a k-mesh 1.5 times as fine, with the couplings faded out by 36 Å, changed the mean-field temperature by a median 1%. It changed those stiffnesses and magnon speeds that we would give as values by a median 3%, and one in ten by over 14%, and it reversed the order's stability against small turns in 9 of the metals.", "The remaining notes are on the crystal's structure and ground state.", "The magnetic order is undecided, since the lowest states are too close to rank with confidence."]}, "run_times": {"this_property": ["r²SCAN single point (10 atoms, 98 k-points, spin-polarised, light settings): 19 s on 4 vCPUs (AMD EPYC).", "r²SCAN single point with exchange couplings (10 atoms, 726 k-points, spin-polarised): 13 min on 16 vCPUs (Intel Xeon).", "UppASD, classical Heisenberg Monte Carlo temperature scan with the model's ground state (4 spins and 2,850 couplings per cell, supercells of some thousands of spins): 14 min on 4 vCPUs (AMD EPYC).", "Together these used 4.4 vCPU-hours."]}}